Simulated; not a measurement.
{"formula": "ZrS2", "space_group": "P6_3mc", "property": "point defect", "of": {"defect": "O on S's site", "site": ["S", "2a", 0, 0, 0.1216]}, "method": {"name": "HSE06 supercell at one k-point, with the atoms held where r²SCAN+rVV10 left them after a search in PBEsol, and corrected for its size", "program": "VASP 6.6.1, with our DFT code for the band gap and the permittivities, and pydefect 0.10.1 for the correction"}, "notes": ["Charges from +2 to −2 were calculated, in a supercell of 54 atoms whose images lie 11.0 Å apart. There, at one mean-value k-point, away from Γ, VASP relaxed 17 defect structures with PBEsol, and then, with r²SCAN+rVV10, the best at each charge that the defect held. A relaxation stops, often at its first step in the second functional, once it is predicted to gain under 4 meV more in the first or 8 meV in the second, and that gain is counted. One that runs out of steps may have up to 50 meV left. The size correction (after Kumagai and Oba) uses a static permittivity of 5 to 43 by axis. Of two sites it is on the one that is lowest at a charge of 0, by 0.01 eV in PBEsol. Its other charges were started only there, and on another site its levels may differ.", "VASP then ran HSE06 on one of the defect's structures and on the perfect cell, with the atoms held. Those are the states that were stable in r²SCAN or might become so, and the hybrid hasn't tested any other charge. The valence-band top is the perfect cell's highest level, moved by r²SCAN's step from its k-point to the true top, and the gap of 1.8 eV is HSE06's by our DFT code.", "An electron that might trap itself beside it wasn't sought. Only the nearest neighbours are listed, so longer bonds may be left out.", "The remaining notes are on the crystal's structure and ground state.", "The gap in r²SCAN+rVV10 is typically 20 to 30% too narrow, by our tests."], "structure": {"cell": {"a": 3.677, "c": 11.854}, "sites": [["Zr", "2b", "1/3", "2/3", 0], ["S", "2a", 0, 0, 0.1216], ["S", "2b", "1/3", "2/3", 0.3785]], "relaxed_in": "r²SCAN+rVV10", "starting_structure": "a calculated one from the Open Quantum Materials Database"}, "values": {"host_band_gap_eV": 1.78, "stable_charges": [0], "transition_levels": []}, "ground_state": {"method": "r²SCAN+rVV10", "program": "our DFT code", "energy_above_hull_meV_per_atom": 0, "magnetic_order": "none"}, "notes_on_the_results": {"notes": ["The defect is neutral at every Fermi level, with no level found in the gap. No positive state was found to be stable in the gap. No negative state was found to be stable in the gap.", "Counting from the valence-band top, the study from r²SCAN+rVV10's energies, in the same gap, has no level in the gap.", "At a charge of 0, it has 3 Zr at 2.12 Å, where S had 3 Zr at 2.57 Å, and lies 0.7 Å off the site."], "on_the_method": {"known_error": "This sort of defect wasn't checked systematically, but donors' levels deeper than 0.1 eV were 0.3 eV from measured ones on average, and anion vacancies' 0.5 eV."}}, "run_times": {"this_property": ["Our DFT code, r²SCAN single point, 2 runs (6 atoms): 6 s (72 k-points) and 8 s (400 k-points) on 4 vCPUs (AMD EPYC).", "Our DFT code, r²SCAN single point with band energies, 4 runs (6 atoms): from 6 s (72 k-points, bands at 24 k-points) to 9 s (72 k-points, bands at 64 k-points) on 4 vCPUs (AMD EPYC), summing to 30 s.", "Our DFT code, HSE06 single point with band energies (6 atoms, 192 k-points, bands at 1 k-point): 22 s on 16 vCPUs (AMD EPYC).", "Our DFT code, r²SCAN DFPT Γ-point phonons, permittivity and Born charges with their ground state (6 atoms, 192 k-points, 576-point k-mesh for the density and further k-points of its own for the field's response): 22 s on 16 vCPUs (AMD EPYC).", "pydefect, finite-size charge corrections, 18 runs: 2 to 4 s each on 4 vCPUs (AMD EPYC), summing to 53 s.", "Its runs, timed or not, include those on the perfect crystal, and the semilocal search for the defect's structures."]}}